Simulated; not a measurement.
{"formula": "Sc4TiSb5", "space_group": "I4/mmm", "property": "magnetic moments under pressure", "method": {"name": "r²SCAN, from cells of slightly less and more volume with the shape and atoms relaxed, at 0 K", "program": "dft", "known_error": "In our tests of r²SCAN on three strongly magnetic metals, the net moment's fall with pressure was within 12% of the measured one in two of them, but three times too small in YFe₂, and in 29 crystals whose d ln m/d ln V was 1 or more, another meta-GGA found no magnetic order in half, and typically differed by a factor of two in the rest."}, "notes": ["The values leave out spin–orbit coupling.", "The remaining notes are on the crystal's structure and ground state.", "r²SCAN can give a metal moments that are too large, or that the real one lacks, and can choose the wrong order."], "caution": "Some of these results are doubtful; see the notes after them.", "values": {"log_moment_slope_with_log_volume": null, "hydrostatic_bulk_modulus_GPa": null}, "structure": {"cell": {"a": 4.121, "c": 29.087}, "sites": [["Sc", "4e", 0, 0, 0.1986], ["Sc", "4e", 0, 0, 0.4006], ["Ti", "2a", 0, 0, 0], ["Sb", "2b", 0, 0, 0.5], ["Sb", "4e", 0, 0, 0.0969], ["Sb", "4e", 0, 0, 0.3]], "relaxed_in": "r²SCAN", "starting_structure": "a calculated one from the Alexandria database"}, "ground_state": {"method": "r²SCAN", "program": "dft", "energy_above_hull_meV_per_atom": 48, "magnetic_order": "antiferromagnetic"}, "notes_on_the_results": {"notes": ["The moments end in another state, even with no strain, so the numbers that follow may be far off, and don't count as results. With 2% less and more volume (steps of 0.02 in ln V), and the shape and atoms relaxed, in the same magnetic order, the pressure changes by +1.37 and −1.31 GPa, which is a bulk modulus of 67.0 GPa. Each 1% of volume changes a by 0.34% and c by 0.32%. The integral of the spin density's size, which is 0.10 μB per atom, changes by −23.26% when squeezed and by +10.06% when stretched. Those make no single slope, as where the spin state changes. The squeezed side alone gives a d ln m/d ln V of 11.63 and the stretched side 5.03, and neither counts as a result.", "Its elastic constants didn't settle whether the structure is mechanically stable, and these results are for it with its symmetry kept."]}, "run_times": {"this_property": ["r²SCAN relaxation in a fixed cell, 7 runs (20 atoms, 225 k-points, spin-polarised): from 2.1 min (3 steps) to 8.1 min (9 steps) on 16 vCPUs, summing to 30 min."]}}